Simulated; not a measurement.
{"formula": "LiLa(CN2)2", "space_group": "P2_1/m", "property": "refractive index and optical absorption", "method": {"name": "r²SCAN by independent particles, moved to HSE06's gap, without excitons, local fields, phonons or spin–orbit coupling", "program": "dft", "known_error": "In our tests on 54 crystals with direct gaps over 1.2 eV, it missed the refractive index measured below the gap by 3% on average, while Abbe numbers were about a quarter too high, and absorption near the edge was often only half the measured."}, "notes": ["Local fields, which are strong in a molecule or a molecular ion, would lower the index most along its bonds, and can halve the birefringence. r²SCAN misplaces the f levels of La, so the transitions from or to them are unreliable.", "Coordinates of k are in the reciprocal axes of the conventional cell.", "The remaining notes are on the crystal's structure and ground state.", "The gap in r²SCAN is typically 20 to 30% too narrow, by our tests."], "structure": {"cell": {"a": 5.428, "b": 3.783, "c": 10.151, "beta": 101.09}, "sites": [["Li", "2e", 0.0952, 0.25, 0.3549], ["La", "2e", 0.5189, 0.25, 0.8062], ["C", "2e", 0.7201, 0.25, 0.4727], ["C", "2e", 0.9253, 0.25, 0.11], ["N", "2e", 0.1494, 0.25, 0.1597], ["N", "2e", 0.6982, 0.25, 0.066], ["N", "2e", 0.7061, 0.25, 0.3493], ["N", "2e", 0.7461, 0.25, 0.5945]], "relaxed_in": "r²SCAN", "starting_structure": "a calculated one from the Materials Project"}, "values": {"refractive_index_at_long_wavelengths": 2.04, "electronic_permittivity": 4.15, "refractive_index_at_589_nm": 2.1, "refractive_index_at_589_nm_by_polarisation": {"along b": 1.83, "at 30° from a": 2.1, "at 41° from c": 2.33}, "birefringence_at_long_wavelengths": 0.447, "birefringence_at_589_nm": 0.496, "abbe_number": 24, "onset_of_direct_absorption_at_1_per_μm_eV": 4.53, "onset_above_band_gap_eV": 0.26, "onset_of_direct_absorption_at_10_per_μm_eV": 4.79, "direct_absorption_at_589_nm_per_μm": 0, "efficiency_of_an_ideal_solar_cell_0.5_μm_thick_by_direct_absorption_percent": 0.0}, "ground_state": {"method": "r²SCAN", "program": "dft", "energy_above_hull_meV_per_atom": 0, "magnetic_order": "none"}, "notes_on_the_results": {"notes": ["Every transition is moved up by 0.78 eV, which makes the least direct gap 4.37 eV, as in HSE06. The band gap in HSE06 is 4.27 eV, and without phonons nothing is absorbed between the two.", "The transition across r²SCAN's least direct gap, at a point near k = (0.47, 0, −0.37), is weak: its Kane energy 2|p|²/m is 0.02 eV, as a mean over polarisations. The first transition at that point whose mean Kane energy is 1 eV or more lies 0.58 eV higher.", "The polarisations' onsets lie close together: their spread, from where one reaches 1 per μm to where all do, is 0.06 eV.", "Up to 11 eV, the mean ε₂, smoothed, has peaks of 5.3 at 5.4 eV and 6.2 at 7.3 eV.", "The onsets share the error of HSE06's gap. In our tests on crystals other than halides to which it gave 4 to 6 eV, HSE06 missed 14 measured band gaps by 0.4 eV on average, nearly always too narrow, and 28 edges of absorption by as much, either way."]}, "run_times": {"this_property": ["HSE06 single point with band energies (16 atoms, 32 k-points, bands at 8 k-points): 13 s on 16 vCPUs (AMD EPYC).", "r²SCAN single point with independent-particle optics, 2 runs (16 atoms, 80 k-points): 15 s (1 k-point for the optics, 52 empty bands) and 4.5 min (70 empty bands) on 4 vCPUs (AMD EPYC).", "Together these used 22 vCPU-minutes."]}}